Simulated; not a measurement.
{"formula": "CsLaW2O8", "space_group": "C2/c", "property": "Bader charges", "method": {"name": "r²SCAN, with Bader's analysis of the density", "program": "our DFT code", "known_error": "In our tests on over 100 crystals, our DFT code's and VASP's mean charges of an element differed by 0.01 e in the median, and by about 0.3 e at most, in perchlorates, where our DFT code's match a calculation with all the electrons."}, "notes": ["Sites are numbered by element in the order of the structure's list, and are given only where an element's atoms differ by 0.05 e or more.", "A Bader charge is not an oxidation state: in a salt it's usually smaller, and in an alloy it also counts how the atoms share the space.", "Our own script averages the atoms' charges, and gives any maximum of the density on a bond between two like atoms of a non-metal or metalloid to those atoms.", "The values leave out spin–orbit coupling.", "The remaining notes are on the crystal's structure and ground state.", "In a wide-gap oxide of Ti, V, Nb, Ta, Mo or W, the gap in r²SCAN is typically 0 to 15% below the measured edge of absorption, by our tests."], "structure": {"cell": {"a": 10.974, "b": 10.924, "c": 7.762, "beta": 130.3}, "sites": [["Cs", "4e", 0, 0.1952, 0.25], ["La", "4e", 0, 0.7738, 0.25], ["W", "8f", 0.1884, 0.4978, 0.7272], ["O", "8f", 0.0244, 0.3968, 0.9745], ["O", "8f", 0.1396, 0.0733, 0.7022], ["O", "8f", 0.1827, 0.4348, 0.4291], ["O", "8f", 0.2343, 0.1539, 0.143]], "relaxed_in": "r²SCAN", "starting_structure": "a calculated one from the Materials Project"}, "values": {"mean_charges_e": {"Cs": 0.88, "La": 2.28, "W": 3.06, "O": -1.16}, "charges_of_unlike_sites_e": {"O1": -1.24, "O2": -1.12, "O3": -1.09, "O4": -1.18}, "mean_basin_volumes_Å3": {"Cs": 30.2, "La": 18.2, "W": 9.3, "O": 13.8}}, "ground_state": {"method": "r²SCAN", "program": "our DFT code", "energy_above_hull_meV_per_atom": 0, "magnetic_order": "none"}, "run_times": {"this_property": ["Our DFT code, r²SCAN single point with Bader charges (24 atoms, 5×5×5 k-mesh): 25 s on 16 vCPUs (Intel Xeon)."]}}